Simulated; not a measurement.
{"formula": "NaICl2", "space_group": "R-3m", "property": "refractive index and optical absorption", "method": {"name": "r²SCAN+rVV10 by independent particles, moved to HSE06's gap, without excitons, local fields, phonons or spin–orbit coupling", "program": "dft", "known_error": "In our tests on 54 crystals with direct gaps over 1.2 eV, it missed the refractive index measured below the gap by 3% on average, while Abbe numbers were about a quarter too high, and absorption near the edge was often only half the measured."}, "notes": ["Local fields, which are strong in a molecule or a molecular ion, would lower the index most along its bonds, and can halve the birefringence. If p, d or f levels of I form a band edge, spin–orbit coupling mixes them, which can brighten a weak or forbidden transition, though not one that parity forbids, and can shrink the spread between polarisations.", "The onsets share the error of HSE06's gap. In our tests on 150 semiconductors to which it gave 1 to 4 eV, HSE06 missed the measured gap by 0.3 eV on average, and was up to about 1 eV too narrow in ionic ones.", "Coordinates of k are in the reciprocal axes of the conventional cell.", "The remaining notes are on the crystal's structure and ground state.", "The gap of a halide in r²SCAN+rVV10 is typically 25 to 35% too narrow, by our tests.", "With spin–orbit coupling a gap in r²SCAN+rVV10 is usually too narrow, so it needn't be nearer the real one than the gap without."], "caution": "Some of these results are doubtful; see the notes after them.", "structure": {"cell": {"a": 4.27, "c": 23.417}, "sites": [["Na", "3a", 0, 0, 0], ["I", "3b", 0, 0, 0.5], ["Cl", "6c", 0, 0, 0.3902]], "relaxed_in": "r²SCAN+rVV10", "starting_structure": "a calculated one from the Alexandria database"}, "values": {"refractive_index_at_long_wavelengths": 1.87, "electronic_permittivity": 3.51, "refractive_index_at_589_nm": 1.95, "refractive_index_at_589_nm_by_polarisation": {"across c": 1.63, "along c": 2.46}, "birefringence_at_long_wavelengths": 0.702, "birefringence_at_589_nm": 0.824, "abbe_number": null, "onset_of_direct_absorption_at_1_per_μm_eV": 3.25, "onset_above_band_gap_eV": 0.99, "onset_of_direct_absorption_at_10_per_μm_eV": 4.4, "direct_absorption_at_589_nm_per_μm": 0, "efficiency_of_an_ideal_solar_cell_0.5_μm_thick_by_direct_absorption_percent": 4.2}, "ground_state": {"method": "r²SCAN+rVV10", "program": "dft", "energy_above_hull_meV_per_atom": 40, "magnetic_order": "none"}, "notes_on_the_results": {"notes": ["Every transition is moved up by 0.83 eV, which makes the least direct gap 2.34 eV, as in HSE06. The band gap in HSE06 is 2.26 eV, and without phonons nothing is absorbed between the two.", "The transition across r²SCAN+rVV10's least direct gap, at the zone-boundary point k = (0, 0, 1.5), is forbidden or nearly so: its Kane energy 2|p|²/m is under 0.01 eV. The first transition at that point whose mean Kane energy is 1 eV or more lies 2.20 eV higher.", "Direct absorption that is under 1 per μm, but can still matter in a thick piece, begins at the least direct gap of 2.34 eV.", "Some polarisation reaches 1 per μm at 3.06 eV, and at 4.75 eV all of them do, a spread of 1.69 eV. By axis, it is first reached at 4.75 eV across c and 3.06 eV along c.", "Up to 9 eV, the mean ε₂, smoothed by 0.1 eV, has peaks of 9.1 at 5.5 eV, 1.4 at 6.5 eV and 0.96 at 7.3 eV.", "The mean index rises by 0.0649 from 656 to 486 nm, for an Abbe number of 14.6, which doesn't count, since the crystal absorbs at or near those wavelengths.", "Sunlight (AM1.5G) offers 9.7 mA/cm² above the band gap of 2.26 eV, of which a film 500 nm thick on a mirror, with no reflection at its front, absorbs 2.4 by direct transitions. With only the radiative loss of a perfect absorber with that gap, a film's efficiency would be 4.2%.", "Spin–orbit coupling, which is left out, narrows the least direct gap by 0.26 eV, and may move the onsets by as much. The absorption at 589 nm could then be much stronger."]}, "run_times": {"this_property": ["HSE06 single point with band energies (4 atoms, 196 k-points, bands at 2 k-points): 9 s on 16 vCPUs (AMD EPYC).", "r²SCAN+rVV10 single point with independent-particle optics (4 atoms, 196 k-points, 43 bands, k·p interpolation between the k-points): 16 s on 4 vCPUs (AMD EPYC).", "r²SCAN+rVV10 single point with independent-particle optics (4 atoms, 196 k-points, 1 k-point for the optics, 9 empty bands): 12 s on 4 vCPUs (Intel Xeon).", "Together these used 4.3 vCPU-minutes."]}}